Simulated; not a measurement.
{"formula": "PtC6N4H12Cl2", "space_group": "P-1", "property": "orbital make-up of the electronic states", "method": {"name": "r²SCAN+rVV10, with Löwdin's projections of the states", "program": "our DFT code", "known_error": "In our tests on 61 crystals, our DFT code and VASP agreed within 0.05 eV on a centre and 1 point on a share nine times in ten, but another choice of orbitals often changes a share by 10 to 60% of itself, and typically moves a centre by 0.1 eV, or by 0.3 for an early metal's d and 0.7 for a metal's p."}, "notes": ["Our DFT code projects the states on free atoms' orbitals, made orthogonal by Löwdin's method, and our own script averages over energy, so counts and shares are approximate.", "A shell's centre is the mean energy of the middle 80% of its filled states, over all its element's atoms, and its marks are the means around their 10% and 90% points. Its count includes its share of the bonds, so a formally empty shell has one too.", "What a shell has below the lowest energy that is counted, as in the 2s bands of N, O and F, is left out, so its count can be short.", "Energies are from the valence-band top, and states are counted down to −12 eV. A shell may have gaps between its marks, so its centre is a mean and needn't be a level. Weight in a distant band can pull a mark far out, and the centre too.", "The shares of the highest filled and the lowest empty state are means over any states that are degenerate with them. Those within 0.3 eV can differ, since a flatter band nearby can outweigh that state.", "The rest of the states lies in shells that aren't named, such as most elements' outer s, or in no orbital, as between the atoms. Most metals' empty p shells aren't projected on, so their neighbours' counts and shares take in part of that weight.", "These states are calculated without spin–orbit coupling, which would split Pt 5d.", "The remaining notes are on the crystal's structure and ground state.", "In a crystal of molecules, the gap in r²SCAN+rVV10 was typically 35 to 45% narrower than by G₀W₀ in our tests."], "structure": {"cell": {"a": 5.398, "b": 7.2, "c": 7.605, "alpha": 115.34, "beta": 91.81, "gamma": 93.73}, "sites": [["Pt", "1a", 0, 0, 0], ["C", "2i", 0.3111, 0.1831, 0.7674], ["C", "2i", 0.3111, 0.2122, 0.4682], ["C", "2i", 0.3283, 0.6331, 0.281], ["N", "2i", 0.189, 0.1299, 0.8632], ["N", "2i", 0.4391, 0.2324, 0.6497], ["H", "2i", 0.2238, 0.3527, 0.4908], ["H", "2i", 0.2417, 0.6498, 0.1579], ["H", "2i", 0.1699, 0.0823, 0.417], ["H", "2i", 0.2059, 0.6799, 0.4013], ["H", "2i", 0.3642, 0.4723, 0.2367], ["H", "2i", 0.448, 0.1833, 0.359], ["Cl", "2i", 0.1844, 0.6995, 0.8286]], "relaxed_in": "r²SCAN+rVV10", "starting_structure": "a measured one from the Crystallography Open Database"}, "values": {"filled_shells": {"Pt 5d": {"electrons_per_atom": 8.4, "centre_eV": -2.04, "lower_mark_eV": -6.1, "upper_mark_eV": -0.2}, "C 2p": {"electrons_per_atom": 2.7, "centre_eV": -5.49, "lower_mark_eV": -8.0, "upper_mark_eV": -3.3}, "N 2p": {"electrons_per_atom": 3.3, "centre_eV": -5.13, "lower_mark_eV": -8.6, "upper_mark_eV": -0.8}, "H 1s": {"electrons_per_atom": 0.6, "centre_eV": -5.44, "lower_mark_eV": -8.2, "upper_mark_eV": -3.1}, "Cl 3p": {"electrons_per_atom": 5.5, "centre_eV": -2.19, "lower_mark_eV": -4.5, "upper_mark_eV": -0.5}}, "shares_within_0.3_eV_of_the_valence_band_top_percent": {"Pt 5d": 44, "Cl 3p": 32, "N 2p": 18, "C 2p": 3, "H 1s": 3, "the rest": 1}, "shares_within_0.3_eV_of_the_conduction_band_bottom_percent": {"Pt 5d": 44, "Cl 3p": 30, "N 2p": 5, "C 2p": 2, "H 1s": 1, "the rest": 18}, "shares_of_the_highest_filled_state_percent": {"N 2p": 41, "Pt 5d": 33, "Cl 3p": 14, "H 1s": 5, "C 2p": 5, "the rest": 2}, "shares_of_the_lowest_empty_state_percent": {"Pt 5d": 44, "Cl 3p": 28, "N 2p": 5, "C 2p": 3, "H 1s": 1, "the rest": 19}}, "ground_state": {"method": "r²SCAN+rVV10", "program": "our DFT code", "energy_above_hull_meV_per_atom": 294, "magnetic_order": "none"}, "run_times": {"this_property": ["Our DFT code, r²SCAN+rVV10 single point with density of states (25 atoms, 80 k-points, 792-point k-mesh for the density of states): 36 s on 16 vCPUs (AMD EPYC)."]}}